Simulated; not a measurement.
{"material": "Au(111) on Sn-ended CaSnO₃(010) (orthorhombic perovskite structure)", "family": "metal films on oxides and halides", "design": {"metal": "Au(111)", "substrate": "CaSnO3(010):Sn"}, "interface": "Au(111) on Sn-ended CaSnO₃(010) (orthorhombic perovskite structure)", "metal_structure": "fcc", "model": "A clean film on a clean face, at 0 K. It is strained to a common cell with at least six of its atoms to a layer, and never to a smaller one or a multiple of that, even where the two lattices match, so it usually meets the face at many different sites. The work of adhesion is the work to part them, or twice the metal's surface energy if that is less. The contact angle follows from it by the Young–Dupré equation.", "method": "r²SCAN+rVV10 with PAW at 450 eV, in the DFT code. The learned potential PET-MAD searched for the face's reconstruction and the film's placing, and DFT relaxed the lowest that it found, with the ceramic's lower half held and the film's outer layers rigid. There is no dipole correction. Each material's crystal and surface energy, and an insulator's band edges, were calculated once beforehand, and aren't among this design's timed runs.", "check_against_measurements": {"summary": "The work of adhesion was compared with published wetting, mostly read at second hand (Harding 1970, Ogino 1973, Li 1992, Gladkikh 2015, and others). Nearly all is of liquid drops, whose works were divided by 0.78, the median ratio of the liquids' measured tensions to the calculated surface energies. On 46 pairs, changes were 0.73 J/m² off, against 0.84 for predicting none, but changes of substrate alone were no better than predicting none, and Fe, Co and Ni on silica came out about 1 J/m² too low. So the least change is supported only for a change of metal. A single contact angle, fitted to all pairs, does better, at 0.60. Pairs that reacted in the laboratory were left out, though some are allowed here, such as Ti on MgO. The angle was not scored, and the height and the barrier are unchecked. Three pairs that were found later, on Y₂O₃ and BaTiO₃, were missed by 0.4 to 0.6 J/m², and leave those figures nearly as they are. Only 16 of the listed crystals were compared, so the rest are unchecked, as are films of Sb, Bi and compounds.", "properties": {"work of adhesion": {"bar": "missed, with an error in a change of 0.73 J/m² where at most 0.45 was allowed, and 73% of signs right where 80% were needed", "least_change_taken_as_resolved": "0.8 J/m²"}}, "failed": {"a work of adhesion's change between two substrates": "an error in a change of 0.68 J/m², against a bar of 0.45 and 0.60 for predicting no change"}}, "warnings": ["This face's ending names its highest atoms, or an ionic crystal's highest cation, which needn't make up its whole outer plane."], "work_of_adhesion_J_per_m2": 1.17, "work_to_part_J_per_m2": 1.17, "work_to_part_before_sides_relax_J_per_m2": 1.35, "work_to_part_by_PET_MAD_J_per_m2": 0.55, "given_back_as_sides_relax_J_per_m2": {"film": 0.03, "ceramic": 0.14}, "contact_angle_degrees": 92, "metal_surface_energy_J_per_m2": 1.22, "ceramic_surface_energy_mean_of_both_faces_J_per_m2": 1.57, "first_layer_above_highest_ceramic_atom_angstrom": 2.21, "first_layer_to_nearest_ceramic_atom": {"Au–Ca": {"least_angstrom": 4.62, "mean_angstrom": 4.88, "film_atoms": 13, "film_atoms_near_the_least": 8, "near_means_within_angstrom": 0.35}, "Au–O": {"least_angstrom": 2.33, "mean_angstrom": 2.85, "film_atoms": 13, "film_atoms_near_the_least": 6, "near_means_within_angstrom": 0.35}, "Au–Sn": {"least_angstrom": 2.75, "mean_angstrom": 3.11, "film_atoms": 13, "film_atoms_near_the_least": 6, "near_means_within_angstrom": 0.35}}, "in_the_top_angstrom_of_a_cell_of_the_bare_face": "4 O and 2 Sn", "area_angstrom2": 93.5, "film_principal_strains": [0.0418, -0.0514], "angle_as_laid_between_film_shortest_in_plane_bond_and_face_shortest_repeat_degrees": 8.4, "k_mesh": [4, 2, 1], "electron_barrier_with_HSE06_edges_eV": 1.93, "ceramic_HSE06_gap_on_its_mesh_eV": 4.28, "barrier_range_over_the_middle_atoms_eV": 0.11, "barrier_definition": "The bulk's HSE06 conduction edge, lined up on the electrostatic potential at the slab's middle atoms, less the slab's r²SCAN+rVV10 Fermi level. The range is the span of those atoms' line-ups. That span is between single sites of a thin, relaxed slab, and isn't the mean's error. In 173 test designs the innermost atoms alone moved the mean by at most about 0.25 eV.", "bulk_HSE06_and_r2SCAN_edges_seconds_on_16_CPUs": 194, "crystals": ["CaSnO₃ is indexed in Pnma, with a = 5.670 Å, b = 7.870 Å, c = 5.498 Å, as DFT relaxed it. It started from the Crystallography Open Database's entry 9015404, which PET-MAD relaxed first."], "structure_relaxed_by_PET_MAD": {"cell_angstrom": [[5.498, 5.67, 0.0], [-10.995, 5.67, 0.0], [0.0, 0.0, 34.753]], "elements": ["Ca", "Ca", "Ca", "Ca", "Ca", "Ca", "O", "O", "O", "O", "O", "O", "O", "O", "O", "O", "O", "O", "Sn", "Sn", "Sn", "Sn", "Sn", "Sn", "O", "O", "O", "O", "O", "O", "Ca", "Ca", "Ca", "Ca", "Ca", "Ca", "O", "O", "O", "O", "O", "O", "O", "O", "O", "O", "O", "O", "Sn", "Sn", "Sn", "Sn", "Sn", "Sn", "O", "O", "O", "O", "O", "O", "Ca", "Ca", "Ca", "Ca", "Ca", "Ca", "O", "O", "O", "O", "O", "O", "O", "O", "O", "O", "O", "O", "Sn", "Sn", "Sn", "Sn", "Sn", "Sn", "O", "O", "O", "O", "O", "O", "Ca", "Ca", "Ca", "Ca", "Ca", "Ca", "O", "O", "O", "O", "O", "O", "O", "O", "O", "O", "O", "O", "Sn", "Sn", "Sn", "Sn", "Sn", "Sn", "O", "O", "O", "O", "O", "O", "Au", "Au", "Au", "Au", "Au", "Au", "Au", "Au", "Au", "Au", "Au", "Au", "Au", "Au", "Au", "Au", "Au", "Au", "Au", "Au", "Au", "Au", "Au", "Au", "Au", "Au", "Au", "Au", "Au", "Au", "Au", "Au", "Au", "Au", "Au", "Au", "Au", "Au", "Au", "Au", "Au", "Au", "Au", "Au", "Au", "Au", "Au", "Au", "Au", "Au", "Au", "Au"], "positions_angstrom": [[-2.626, 6.03, 5.681], [-8.124, 6.03, 5.681], [2.871, 6.03, 5.681], [-5.625, 8.865, 5.681], [-0.128, 3.195, 5.681], [-5.625, 3.195, 5.681], [-2.274, 8.276, 5.5], [-7.772, 8.276, 5.5], [-2.274, 2.606, 5.5], [-5.977, 5.441, 5.5], [5.018, 5.441, 5.5], [-0.48, 5.441, 5.5], [-3.784, 10.258, 7.066], [1.713, 4.588, 7.066], [-3.784, 4.588, 7.066], [-4.467, 7.424, 7.066], [1.03, 1.754, 7.066], [1.03, 7.424, 7.066], [-2.768, 8.521, 7.451], [2.73, 2.85, 7.451], [-2.768, 2.85, 7.451], [-5.483, 5.686, 7.451], [0.014, 0.015, 7.451], [0.014, 5.686, 7.451], [-1.702, 6.779, 7.883], [-7.2, 6.779, 7.883], [-1.702, 1.109, 7.883], [-6.549, 3.944, 7.883], [-6.549, 9.614, 7.883], [-1.052, 3.944, 7.883], [-8.173, 5.36, 9.44], [2.822, 5.36, 9.44], [-2.675, 5.36, 9.44], [-0.076, 8.195, 9.439], [-5.574, 8.195, 9.439], [-0.076, 2.525, 9.439], [-3.317, 8.728, 9.436], [2.181, 3.057, 9.436], [-3.317, 3.057, 9.436], [-4.932, 5.892, 9.436], [-10.43, 5.892, 9.436], [0.565, 5.892, 9.436], [-6.579, 3.97, 10.986], [-6.579, 9.64, 10.986], [-1.081, 3.97, 10.986], [-1.669, 6.805, 10.986], [-7.166, 6.805, 10.986], [-1.669, 1.135, 10.986], [-5.497, 5.67, 11.4], [-10.994, 5.67, 11.4], [0.001, 5.67, 11.4], [-2.751, 8.505, 11.4], [2.747, 2.834, 11.4], [-2.751, 2.834, 11.4], [-4.414, 7.367, 11.836], [1.084, 1.697, 11.836], [1.084, 7.367, 11.836], [-3.832, 10.203, 11.836], [1.665, 4.532, 11.836], [-3.832, 4.532, 11.836], [-2.822, 5.975, 13.388], [-8.324, 5.974, 13.388], [2.664, 5.976, 13.385], [-5.427, 8.804, 13.381], [0.075, 3.143, 13.388], [-5.424, 3.138, 13.388], [-2.186, 8.299, 13.381], [-7.688, 8.299, 13.383], [-2.183, 2.626, 13.381], [-6.066, 5.462, 13.38], [4.924, 5.456, 13.38], [-0.558, 5.465, 13.384], [-3.84, 10.205, 14.937], [1.667, 4.542, 14.95], [-3.838, 4.537, 14.934], [-4.415, 7.371, 14.93], [1.079, 1.698, 14.938], [1.086, 7.374, 14.943], [-2.754, 8.51, 15.361], [2.738, 2.838, 15.364], [-2.746, 2.848, 15.358], [-5.502, 5.678, 15.358], [-0.009, 0.001, 15.353], [0.001, 5.68, 15.37], [-1.664, 6.815, 15.784], [-7.171, 6.814, 15.782], [-1.664, 1.148, 15.791], [-6.587, 3.98, 15.783], [-6.598, 9.65, 15.796], [-1.074, 3.979, 15.781], [-8.178, 5.379, 17.333], [2.834, 5.379, 17.338], [-2.671, 5.394, 17.353], [-0.067, 8.232, 17.348], [-5.602, 8.218, 17.356], [-0.103, 2.538, 17.357], [-3.344, 8.721, 17.346], [2.152, 3.045, 17.359], [-3.303, 3.062, 17.342], [-4.933, 5.896, 17.34], [-10.448, 5.862, 17.34], [0.593, 5.895, 17.365], [-6.677, 4.064, 18.798], [-6.711, 9.714, 18.844], [-1.141, 4.08, 18.816], [-1.581, 6.91, 18.794], [-7.104, 6.882, 18.802], [-1.62, 1.206, 18.862], [-5.498, 5.651, 19.296], [-11.017, 5.625, 19.293], [0.02, 5.692, 19.321], [-2.765, 8.486, 19.298], [2.693, 2.774, 19.319], [-2.741, 2.858, 19.31], [-4.517, 7.464, 19.7], [0.955, 1.725, 19.694], [1.038, 7.501, 19.704], [-3.788, 10.273, 19.724], [1.67, 4.532, 19.807], [-3.735, 4.665, 19.671], [-5.208, 12.847, 22.032], [-0.918, 15.934, 21.981], [-2.234, 13.341, 21.971], [-7.148, 14.774, 21.941], [-8.24, 12.296, 22.108], [-4.014, 15.467, 22.1], [-10.263, 14.226, 21.992], [-6.039, 17.321, 21.999], [-11.707, 16.638, 21.959], [-13.066, 13.928, 21.972], [-8.878, 16.888, 21.993], [-14.495, 16.298, 22.02], [-10.415, 19.26, 21.999], [-3.864, 13.758, 24.444], [-5.117, 11.141, 24.444], [-0.894, 14.175, 24.436], [-5.65, 15.853, 24.457], [-6.853, 13.276, 24.472], [-2.613, 16.339, 24.49], [-8.648, 15.379, 24.448], [-9.909, 12.775, 24.461], [-10.285, 17.605, 24.446], [-11.579, 14.968, 24.432], [-7.387, 18.004, 24.459], [-13.209, 17.207, 24.427], [-14.498, 14.575, 24.443], [-2.515, 14.683, 26.886], [-3.784, 12.066, 26.886], [-5.052, 9.448, 26.886], [-4.206, 16.863, 26.886], [-5.475, 14.246, 26.886], [-6.744, 11.629, 26.886], [-7.167, 16.427, 26.886], [-8.435, 13.81, 26.886], [-8.858, 18.608, 26.886], [-10.127, 15.991, 26.886], [-11.396, 13.374, 26.886], [-11.818, 18.172, 26.886], [-13.087, 15.555, 26.886], [-5.334, 12.647, 29.253], [-1.105, 15.7, 29.253], [-2.374, 13.083, 29.253], [-7.026, 14.828, 29.253], [-8.294, 12.211, 29.253], [-4.066, 15.264, 29.253], [-9.986, 14.392, 29.253], [-5.757, 17.445, 29.253], [-11.678, 16.573, 29.253], [-12.946, 13.956, 29.253], [-8.717, 17.009, 29.253], [-14.638, 16.137, 29.253], [-10.409, 19.19, 29.253]]}, "structure_relaxed_by_DFT": {"cell_angstrom": [[5.498, 5.67, 0.0], [-10.995, 5.67, 0.0], [0.0, 0.0, 34.753]], "elements": ["Ca", "Ca", "Ca", "Ca", "Ca", "Ca", "O", "O", "O", "O", "O", "O", "O", "O", "O", "O", "O", "O", "Sn", "Sn", "Sn", "Sn", "Sn", "Sn", "O", "O", "O", "O", "O", "O", "Ca", "Ca", "Ca", "Ca", "Ca", "Ca", "O", "O", "O", "O", "O", "O", "O", "O", "O", "O", "O", "O", "Sn", "Sn", "Sn", "Sn", "Sn", "Sn", "O", "O", "O", "O", "O", "O", "Ca", "Ca", "Ca", "Ca", "Ca", "Ca", "O", "O", "O", "O", "O", "O", "O", "O", "O", "O", "O", "O", "Sn", "Sn", "Sn", "Sn", "Sn", "Sn", "O", "O", "O", "O", "O", "O", "Ca", "Ca", "Ca", "Ca", "Ca", "Ca", "O", "O", "O", "O", "O", "O", "O", "O", "O", "O", "O", "O", "Sn", "Sn", "Sn", "Sn", "Sn", "Sn", "O", "O", "O", "O", "O", "O", "Au", "Au", "Au", "Au", "Au", "Au", "Au", "Au", "Au", "Au", "Au", "Au", "Au", "Au", "Au", "Au", "Au", "Au", "Au", "Au", "Au", "Au", "Au", "Au", "Au", "Au", "Au", "Au", "Au", "Au", "Au", "Au", "Au", "Au", "Au", "Au", "Au", "Au", "Au", "Au", "Au", "Au", "Au", "Au", "Au", "Au", "Au", "Au", "Au", "Au", "Au", "Au"], "positions_angstrom": [[-2.626, 6.03, 5.681], [-8.124, 6.03, 5.681], [2.871, 6.03, 5.681], [-5.625, 8.865, 5.681], [-0.128, 3.195, 5.681], [-5.625, 3.195, 5.681], [-2.274, 8.276, 5.5], [-7.772, 8.276, 5.5], [-2.274, 2.606, 5.5], [-5.977, 5.441, 5.5], [5.018, 5.441, 5.5], [-0.48, 5.441, 5.5], [-3.784, 10.258, 7.066], [1.713, 4.588, 7.066], [-3.784, 4.588, 7.066], [-4.467, 7.424, 7.066], [1.03, 1.754, 7.066], [1.03, 7.424, 7.066], [-2.768, 8.521, 7.451], [2.73, 2.85, 7.451], [-2.768, 2.85, 7.451], [-5.483, 5.686, 7.451], [0.014, 0.015, 7.451], [0.014, 5.686, 7.451], [-1.702, 6.779, 7.883], [-7.2, 6.779, 7.883], [-1.702, 1.109, 7.883], [-6.549, 3.944, 7.883], [-6.549, 9.614, 7.883], [-1.052, 3.944, 7.883], [-8.173, 5.36, 9.44], [2.822, 5.36, 9.44], [-2.675, 5.36, 9.44], [-0.076, 8.195, 9.439], [-5.574, 8.195, 9.439], [-0.076, 2.525, 9.439], [-3.317, 8.728, 9.436], [2.181, 3.057, 9.436], [-3.317, 3.057, 9.436], [-4.932, 5.892, 9.436], [-10.43, 5.892, 9.436], [0.565, 5.892, 9.436], [-6.579, 3.97, 10.986], [-6.579, 9.64, 10.986], [-1.081, 3.97, 10.986], [-1.669, 6.805, 10.986], [-7.166, 6.805, 10.986], [-1.669, 1.135, 10.986], [-5.497, 5.67, 11.4], [-10.994, 5.67, 11.4], [0.001, 5.67, 11.4], [-2.751, 8.505, 11.4], [2.747, 2.834, 11.4], [-2.751, 2.834, 11.4], [-4.414, 7.367, 11.836], [1.084, 1.697, 11.836], [1.084, 7.367, 11.836], [-3.832, 10.203, 11.836], [1.665, 4.532, 11.836], [-3.832, 4.532, 11.836], [-2.82, 5.979, 13.37], [-8.321, 5.979, 13.37], [2.668, 5.982, 13.371], [-5.421, 8.811, 13.368], [0.08, 3.148, 13.373], [-5.419, 3.144, 13.375], [-2.178, 8.29, 13.375], [-7.68, 8.293, 13.376], [-2.176, 2.622, 13.376], [-6.066, 5.458, 13.375], [4.923, 5.452, 13.374], [-0.56, 5.46, 13.38], [-3.835, 10.206, 14.914], [1.672, 4.543, 14.931], [-3.831, 4.538, 14.915], [-4.408, 7.373, 14.915], [1.085, 1.701, 14.92], [1.09, 7.377, 14.929], [-2.747, 8.513, 15.343], [2.746, 2.84, 15.346], [-2.74, 2.85, 15.343], [-5.493, 5.681, 15.341], [-0.001, 0.004, 15.336], [0.008, 5.682, 15.354], [-1.652, 6.823, 15.779], [-7.158, 6.82, 15.774], [-1.655, 1.153, 15.781], [-6.584, 3.987, 15.773], [-6.592, 9.655, 15.786], [-1.075, 3.988, 15.778], [-8.155, 5.376, 17.321], [2.846, 5.374, 17.322], [-2.651, 5.393, 17.341], [-0.068, 8.227, 17.328], [-5.592, 8.213, 17.338], [-0.095, 2.536, 17.337], [-3.333, 8.728, 17.316], [2.16, 3.049, 17.326], [-3.302, 3.068, 17.317], [-4.916, 5.898, 17.314], [-10.426, 5.868, 17.309], [0.604, 5.9, 17.338], [-6.653, 4.064, 18.784], [-6.683, 9.713, 18.822], [-1.124, 4.074, 18.807], [-1.57, 6.911, 18.783], [-7.092, 6.885, 18.788], [-1.606, 1.205, 18.831], [-5.477, 5.655, 19.268], [-10.993, 5.631, 19.253], [0.04, 5.69, 19.295], [-2.754, 8.492, 19.264], [2.706, 2.782, 19.278], [-2.734, 2.855, 19.272], [-4.506, 7.478, 19.655], [0.966, 1.744, 19.647], [1.053, 7.498, 19.688], [-3.761, 10.289, 19.664], [1.707, 4.549, 19.738], [-3.711, 4.672, 19.637], [-5.189, 12.813, 21.959], [-0.913, 15.891, 21.899], [-2.2, 13.309, 21.934], [-7.06, 14.804, 21.882], [-8.185, 12.307, 22.007], [-3.966, 15.458, 22.036], [-10.16, 14.262, 21.948], [-5.958, 17.359, 21.98], [-11.662, 16.622, 21.935], [-12.989, 13.954, 21.935], [-8.808, 16.918, 21.907], [-14.462, 16.3, 21.948], [-10.352, 19.262, 21.93], [-3.851, 13.726, 24.335], [-5.113, 11.112, 24.324], [-0.871, 14.151, 24.338], [-5.636, 15.826, 24.354], [-6.838, 13.253, 24.354], [-2.586, 16.318, 24.367], [-8.63, 15.349, 24.314], [-9.891, 12.738, 24.338], [-10.262, 17.575, 24.333], [-11.56, 14.946, 24.347], [-7.378, 17.988, 24.358], [-13.193, 17.19, 24.337], [-14.491, 14.557, 24.326], [-2.561, 14.665, 26.704], [-3.829, 12.048, 26.704], [-5.098, 9.431, 26.704], [-4.252, 16.846, 26.704], [-5.521, 14.229, 26.704], [-6.79, 11.612, 26.704], [-7.212, 16.41, 26.704], [-8.481, 13.793, 26.704], [-8.904, 18.591, 26.704], [-10.173, 15.974, 26.704], [-11.441, 13.357, 26.704], [-11.864, 18.155, 26.704], [-13.133, 15.538, 26.704], [-5.38, 12.63, 29.071], [-1.151, 15.683, 29.071], [-2.42, 13.066, 29.071], [-7.072, 14.811, 29.071], [-8.34, 12.194, 29.071], [-4.111, 15.247, 29.071], [-10.032, 14.374, 29.071], [-5.803, 17.428, 29.071], [-11.723, 16.555, 29.071], [-12.992, 13.938, 29.071], [-8.763, 16.992, 29.071], [-14.684, 16.119, 29.071], [-10.455, 19.172, 29.071]]}, "run_times": ["search of a film's placings with PET-MAD (172 atoms): 111 s on 16 vCPUs (AMD EPYC).", "r²SCAN+rVV10 relaxation of a slab, 5 runs (52 to 172 atoms): 80 to 756 s each on 16 vCPUs (AMD EPYC, Intel Xeon).", "r²SCAN+rVV10 levels of a slab (172 atoms): 192 s on 16 vCPUs (AMD EPYC)."]}